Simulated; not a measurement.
{"formula": "Sr2Pd6BiP", "space_group": "Pmmn", "property": "plasma frequency and Fermi velocity", "method": {"name": "r²SCAN", "program": "The DFT code and BoltzTraP2 26.3.1", "known_error": "In our tests on 28 metals, its plasma frequencies missed the measured ones by 13% in the median and were mostly too high, most of all in the magnets Fe and FeSn, at 1.7 and 2.6 times the measured."}, "notes": ["BoltzTraP2 interpolated the bands from 594 irreducible k-points. The sums over the Fermi surface are at 300 K, without spin–orbit coupling. The plasma frequency is Drude's, unscreened. All electrons are taken to have one mean free path λ, which isn't calculated. Correlations that make electrons heavier are left out."], "values": {"plasma_frequency_eV": 3.11, "rms_fermi_velocity_1e5_m_per_s": 5.46, "resistivity_times_mean_free_path_1e-16_ohm_m2": 29.8, "lowest_plasma_frequency_eV": 1.63, "highest_plasma_frequency_eV": 3.66, "resistivity_times_mean_free_path_along_best_axis_1e-16_ohm_m2": 21.5, "resistivity_times_mean_free_path_along_worst_axis_1e-16_ohm_m2": 90.9}, "structure": {"origin_choice": 2, "cell": {"a": 5.73, "b": 8.931, "c": 8.349}, "sites": [["Sr", "4e", 0.25, 0.5093, 0.229], ["Pd", "4e", 0.25, 0.5061, 0.608], ["Pd", "4f", 0.0046, 0.25, 0.5003], ["Pd", "4f", 0.5138, 0.25, 0.0555], ["Bi", "2a", 0.25, 0.25, 0.7905], ["P", "2b", 0.25, 0.75, 0.7187]], "relaxed_in": "r²SCAN", "starting_structure": "a calculated one from the Alexandria database"}, "ground_state": {"method": "r²SCAN", "program": "dft", "energy_above_hull_meV_per_atom": 37, "magnetic_order": "none"}, "notes_on_the_results": {"notes": ["The plasma frequency is 3.66 eV along b, 3.60 along a and 1.63 along c, with a root mean square of 3.11. On their own k-mesh, these sums have 0.27 states per eV and atom at the Fermi level.", "The resistivity times λ is 21.5 × 10⁻¹⁶ Ω m² along b, 23.1 along a and 90.9 along c, with a harmonic mean of 29.8."]}, "run_times": {"this_property": ["r²SCAN single point with band energies, 7 runs (20 atoms, 120 k-points): from 21 s (bands at 100 k-points) to 2.0 min (bands at 320 k-points) on 16 vCPUs, summing to 8.0 min.", "BoltzTraP2, band interpolation and Boltzmann transport, 4 runs (20 atoms, 8 bands): from 3 s (45 irreducible k-points) to 5 s (236 irreducible k-points) on 4 vCPUs (AMD EPYC), summing to 16 s.", "Together these used 2.1 vCPU-hours."]}}